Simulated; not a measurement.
{"material": "amorphous Ba₀.₉Hf₀.₁O₁.₁ on InAlAs₂", "family": "amorphous insulators on silicon, germanium and other cubic channels", "design": {"channel": "InAlAs2", "host": "Ba", "guest": "Hf", "share": 0.1, "nitrogen": 0}, "what": "one periodic stack of amorphous Ba₀.₉Hf₀.₁O₁.₁ and InAlAs₂(001), with two interfaces", "formula": "Al24Ba53Hf6In24As40O77", "method": "A stack is periodic, with two abrupt interfaces on InAlAs₂(001), and has no native oxide, interlayer, hydrogen or fixed charge. Both of the channel's faces end in Al and In. The insulator has just enough extra anions to take the electrons of the faces' cut bonds. The channel is an unstrained, ordered cell of eight atoms, and not a random alloy. The insulator was melted and quenched between the faces by the learned potential PET-MAD, with every mass set to 25 u, under restraints that keep the channel whole, its back bonds free of anions, the anions apart and the film unpolarised. Then r²SCAN relaxed it for up to about eight steps at one k-point, with the channel's inner planes held, and lined up the two sides by the potentials at their atoms. The insulator's edges are medians over 6 cells of the glass alone, which PET-MAD quenched and r²SCAN relaxed. They are from PBE0 with 1/ε∞ of exact exchange, in one snapshot of PET-MAD's zero-point and 300 K vibrations. The channel's edges are HSE06's at r²SCAN's lattice, with the valence edge raised as spin–orbit coupling raises r²SCAN's. The code is our DFT code, but for the channel's lattice and spin–orbit shift and the glass's ε∞, which are VASP's.", "check_against_measurements": {"summary": "This method failed its check, against internal photoemission from one group on 12 channels and photoemission from seven groups on silicon. Between channels, a change in the insulator's conduction edge over the channel's valence edge was 0.68 eV off (root mean square), where 0.5 was allowed and predicting no change gives 0.70. A change of insulator was 0.69 eV off for electrons, against 0.64, and 0.87 for holes, against 0.92. Without silica, both were about twice as far off as predicting no change. Against internal photoemission, the conduction edges of insulators other than silica lay 0.5 eV too low on silicon, on average, and 0.5 eV too high on germanium. Barriers for holes were 0.7 eV too high on average, and Al₂O₃'s and HfO₂'s on silicon 0.9 to 2.3 eV too high. Nine of the alloy channels weren't compared, SiGe among them. The channel's gap, which the barrier for electrons subtracts, is unchecked, as are the density, the permittivity and the bonds.", "properties": {}}, "caveats": ["The potential feels no long-range field, and it sets where the ions near the interface end up, and so the interface's dipole. Melting eight pairs again in r²SCAN moved their mean barriers by up to 0.7 eV, and the standard errors leave that out.", "A stack has a gap if r²SCAN gives it over 0.3 eV at its one k-point. The others are averaged in, and the mean is unsound if they are the majority.", "By our own rule, a cell is partly crystallised if its cations' strongest Bragg peak is over half a perfect crystal's. Glassy ones have 0.15 to 0.4 of it, and some lie between.", "The hybrid's gaps of these glasses can miss those of real films by about 2 eV either way. Silica's is 9.9 eV against a measured 8.9 (Afanas'ev and Stesmans, 2000)."], "this_stack": {"electron_barrier_ev": 0.543, "hole_barrier_ev": 2.197, "r2scan_gap_at_one_k_point_ev": 1.827}, "mean_of_all_stacks": {"electron_barrier_ev": 1.014, "hole_barrier_ev": 1.727, "percent_with_a_gap": 100.0}, "partly_crystallised": false, "strongest_bragg_peak_of_the_cations": 0.341, "mean_atom_of_the_channel_faces": {"bonds_to_insulator_anions": 2.0, "bonds_to_insulator_cations": 0.0, "bonds_along_the_face": 0.0, "share_with_under_four_bonds": 0.0}, "largest_force_left_ev_angstrom": 0.081, "quench_ps": 13.8, "structure_from_learned_potential": {"lattice_angstrom": [[11.771, 0.0, 0.0], [0.0, 11.771, 0.0], [0.0, 0.0, 38.504]], "sites_fractional": [["Al", 0.9789, 0.9793, 0.3779], ["In", 0.2676, 0.2738, 0.3788], ["Al", 0.0203, 0.5125, 0.3875], ["In", 0.2308, 0.7124, 0.3865], ["Al", 0.5281, 0.0145, 0.382], ["In", 0.7398, 0.245, 0.3794], ["Al", 0.4807, 0.4865, 0.3844], ["In", 0.7758, 0.7627, 0.3877], ["As", 0.1095, 0.3764, 0.3441], ["As", 0.3877, 0.122, 0.3449], ["As", 0.1164, 0.8608, 0.3452], ["As", 0.3865, 0.6263, 0.3453], ["As", 0.6096, 0.3791, 0.3439], ["As", 0.8882, 0.13, 0.3427], ["As", 0.6171, 0.8622, 0.3469], ["As", 0.8915, 0.6246, 0.3474], ["Al", 0.002, 0.2517, 0.3049], ["In", 0.2473, 0.9962, 0.3069], ["Al", 0.9989, 0.7472, 0.3058], ["In", 0.2502, 0.5008, 0.3063], ["Al", 0.5003, 0.2492, 0.3056], ["In", 0.7471, 0.997, 0.307], ["Al", 0.4994, 0.7489, 0.3063], ["In", 0.752, 0.5033, 0.3073], ["As", 0.1142, 0.125, 0.2675], ["As", 0.3858, 0.375, 0.2675], ["As", 0.1142, 0.625, 0.2675], ["As", 0.3858, 0.875, 0.2675], ["As", 0.6142, 0.125, 0.2675], ["As", 0.8858, 0.375, 0.2675], ["As", 0.6142, 0.625, 0.2675], ["As", 0.8858, 0.875, 0.2675], ["Al", 0.0, 0.0, 0.2293], ["In", 0.25, 0.25, 0.2293], ["Al", 0.0, 0.5, 0.2293], ["In", 0.25, 0.75, 0.2293], ["Al", 0.5, 0.0, 0.2293], ["In", 0.75, 0.25, 0.2293], ["Al", 0.5, 0.5, 0.2293], ["In", 0.75, 0.75, 0.2293], ["As", 0.1142, 0.375, 0.1911], ["As", 0.3858, 0.125, 0.1911], ["As", 0.1142, 0.875, 0.1911], ["As", 0.3858, 0.625, 0.1911], ["As", 0.6142, 0.375, 0.1911], ["As", 0.8858, 0.125, 0.1911], ["As", 0.6142, 0.875, 0.1911], ["As", 0.8858, 0.625, 0.1911], ["Al", 0.0, 0.25, 0.1529], ["In", 0.25, 0.0, 0.1529], ["Al", 0.0, 0.75, 0.1529], ["In", 0.25, 0.5, 0.1529], ["Al", 0.5, 0.25, 0.1529], ["In", 0.75, 0.0, 0.1529], ["Al", 0.5, 0.75, 0.1529], ["In", 0.75, 0.5, 0.1529], ["As", 0.1142, 0.125, 0.1146], ["As", 0.3858, 0.375, 0.1146], ["As", 0.1142, 0.625, 0.1146], ["As", 0.3858, 0.875, 0.1146], ["As", 0.6142, 0.125, 0.1146], ["As", 0.8858, 0.375, 0.1146], ["As", 0.6142, 0.625, 0.1146], ["As", 0.8858, 0.875, 0.1146], ["Al", 0.0, 0.0008, 0.0757], ["In", 0.2501, 0.2521, 0.076], ["Al", 0.9958, 0.5013, 0.0769], ["In", 0.2483, 0.7545, 0.0742], ["Al", 0.4973, 0.0008, 0.0764], ["In", 0.7505, 0.2525, 0.0748], ["Al", 0.496, 0.5061, 0.0758], ["In", 0.7475, 0.7537, 0.0754], ["As", 0.107, 0.3752, 0.0387], ["As", 0.3934, 0.1325, 0.0374], ["As", 0.1134, 0.8835, 0.0344], ["As", 0.3883, 0.6321, 0.0342], ["As", 0.6172, 0.3891, 0.0379], ["As", 0.8924, 0.1277, 0.0365], ["As", 0.6085, 0.878, 0.0366], ["As", 0.8859, 0.627, 0.0376], ["Al", 0.0165, 0.2421, 0.9959], ["In", 0.238, 0.034, 0.9997], ["Al", 0.0107, 0.737, 0.998], ["In", 0.2286, 0.5166, 0.0035], ["Al", 0.5278, 0.2498, 0.9998], ["In", 0.7398, 0.0174, 0.002], ["Al", 0.5185, 0.7454, 0.9929], ["In", 0.734, 0.5269, 0.9979], ["O", 0.7886, 0.8848, 0.8658], ["Ba", 0.7064, 0.6982, 0.52], ["O", 0.0573, 0.0287, 0.412], ["Ba", 0.7453, 0.6602, 0.7429], ["O", 0.437, 0.3488, 0.8798], ["O", 0.3645, 0.2729, 0.4972], ["O", 0.1325, 0.5843, 0.4056], ["Ba", 0.7946, 0.7805, 0.616], ["Ba", 0.1778, 0.1593, 0.5123], ["Ba", 0.4794, 0.8453, 0.8788], ["O", 0.0804, 0.0532, 0.7194], ["Ba", 0.0079, 0.5072, 0.9437], ["O", 0.6252, 0.6538, 0.7977], ["Ba", 0.2916, 0.1358, 0.7169], ["O", 0.4247, 0.185, 0.663], ["Ba", 0.2912, 0.3213, 0.8247], ["Ba", 0.4961, 0.2872, 0.543], ["Ba", 0.2433, 0.7895, 0.942], ["Ba", 0.5959, 0.5994, 0.6592], ["O", 0.2912, 0.7327, 0.5755], ["O", 0.4099, 0.9778, 0.7407], ["Ba", 0.4924, 0.8102, 0.5807], ["O", 0.1192, 0.6278, 0.8408], ["O", 0.6345, 0.9096, 0.6291], ["Ba", 0.4892, 0.9098, 0.681], ["Ba", 0.9349, 0.993, 0.5448], ["Ba", 0.001, 0.8154, 0.8516], ["O", 0.4375, 0.4596, 0.6743], ["Ba", 0.0362, 0.2786, 0.7369], ["O", 0.115, 0.1459, 0.9802], ["Ba", 0.7774, 0.4669, 0.586], ["O", 0.5063, 0.7994, 0.5097], ["O", 0.7602, 0.4819, 0.5158], ["O", 0.2303, 0.2216, 0.4287], ["Ba", 0.227, 0.0198, 0.8551], ["O", 0.1205, 0.6471, 0.9851], ["Ba", 0.5083, 0.7486, 0.4367], ["O", 0.6283, 0.1151, 0.3915], ["O", 0.5813, 0.8916, 0.8187], ["Hf", 0.7469, 0.0478, 0.8682], ["O", 0.4864, 0.9738, 0.4237], ["Ba", 0.9909, 0.2376, 0.6019], ["Ba", 0.7524, 0.4983, 0.4413], ["Ba", 0.4269, 0.7688, 0.7695], ["Ba", 0.1534, 0.8237, 0.6101], ["Hf", 0.9642, 0.6135, 0.6752], ["Ba", 0.9985, 0.2329, 0.4305], ["Ba", 0.2774, 0.7511, 0.5058], ["O", 0.6447, 0.6544, 0.5908], ["Ba", 0.1591, 0.8464, 0.7072], ["O", 0.9905, 0.3574, 0.7936], ["O", 0.1151, 0.0715, 0.5788], ["O", 0.0363, 0.0274, 0.8258], ["O", 0.4707, 0.8112, 0.9556], ["O", 0.7562, 0.108, 0.8207], ["Ba", 0.7221, 0.0128, 0.445], ["O", 0.2419, 0.4583, 0.9529], ["O", 0.835, 0.7926, 0.7952], ["O", 0.5915, 0.0908, 0.8855], ["O", 0.7442, 0.961, 0.9513], ["Hf", 0.6987, 0.7793, 0.8266], ["Ba", 0.9831, 0.2318, 0.8503], ["Ba", 0.2632, 0.9971, 0.424], ["Ba", 0.2582, 0.2463, 0.9324], ["O", 0.7896, 0.5044, 0.9475], ["Ba", 0.8849, 0.0321, 0.6915], ["O", 0.7539, 0.2706, 0.4326], ["O", 0.8523, 0.8031, 0.5553], ["O", 0.8712, 0.9057, 0.3988], ["O", 0.861, 0.1233, 0.8958], ["O", 0.3573, 0.5461, 0.814], ["O", 0.6062, 0.1518, 0.4919], ["O", 0.6112, 0.6408, 0.9794], ["O", 0.1942, 0.9583, 0.4876], ["O", 0.936, 0.7654, 0.6944], ["Ba", 0.4471, 0.4955, 0.9383], ["O", 0.6396, 0.1609, 0.9879], ["O", 0.5657, 0.7264, 0.7103], ["Ba", 0.4565, 0.0117, 0.5055], ["O", 0.6858, 0.3209, 0.8672], ["O", 0.4647, 0.2897, 0.9615], ["O", 0.8215, 0.5604, 0.6525], ["O", 0.8244, 0.1723, 0.5658], ["O", 0.3795, 0.3937, 0.4003], ["Ba", 0.2397, 0.5185, 0.6956], ["Ba", 0.9911, 0.4933, 0.5119], ["Ba", 0.1031, 0.5432, 0.7796], ["O", 0.361, 0.6504, 0.8917], ["Ba", 0.4742, 0.4519, 0.7554], ["O", 0.2839, 0.9116, 0.6536], ["O", 0.8974, 0.0427, 0.4821], ["O", 0.6435, 0.7038, 0.8711], ["Ba", 0.5041, 0.2439, 0.4407], ["O", 0.8297, 0.1853, 0.7357], ["Hf", 0.2829, 0.6525, 0.8466], ["Ba", 0.568, 0.5177, 0.8488], ["O", 0.2589, 0.3471, 0.7443], ["O", 0.2969, 0.0104, 0.9494], ["Hf", 0.5384, 0.2407, 0.8575], ["Ba", 0.54, 0.0706, 0.7862], ["Hf", 0.4576, 0.3326, 0.6418], ["O", 0.9547, 0.309, 0.9612], ["Ba", 0.007, 0.8826, 0.4577], ["O", 0.5539, 0.5418, 0.4188], ["Ba", 0.9032, 0.0027, 0.7807], ["Ba", 0.6727, 0.1166, 0.6089], ["Ba", 0.7671, 0.3409, 0.6866], ["O", 0.0054, 0.4992, 0.7103], ["O", 0.2877, 0.7724, 0.4334], ["O", 0.3238, 0.8056, 0.8321], ["Ba", 0.8016, 0.245, 0.5038], ["O", 0.2449, 0.6724, 0.7381], ["O", 0.679, 0.4467, 0.737], ["O", 0.4146, 0.1358, 0.8343], ["O", 0.9971, 0.4412, 0.5752], ["O", 0.9452, 0.7785, 0.9603], ["Ba", 0.2446, 0.4273, 0.4603], ["O", 0.2002, 0.5534, 0.5149], ["O", 0.1768, 0.2288, 0.8714], ["Ba", 0.7451, 0.7485, 0.9333], ["O", 0.6174, 0.3438, 0.6271], ["O", 0.0421, 0.3044, 0.4905], ["O", 0.8503, 0.1753, 0.6492], ["Ba", 0.2119, 0.517, 0.5793], ["O", 0.4636, 0.0818, 0.5669], ["O", 0.1191, 0.8867, 0.8986], ["O", 0.5389, 0.3141, 0.8075], ["O", 0.9432, 0.4453, 0.4185], ["O", 0.737, 0.7417, 0.4404], ["Ba", 0.5151, 0.031, 0.9493], ["Ba", 0.9775, 0.9928, 0.94], ["Ba", 0.7625, 0.3196, 0.7886], ["O", 0.3583, 0.3416, 0.6008], ["Ba", 0.3063, 0.094, 0.6099], ["Ba", 0.7522, 0.2836, 0.9343], ["O", 0.1025, 0.6383, 0.6474]]}, "structure_after_r2scan": {"lattice_angstrom": [[11.771, 0.0, 0.0], [0.0, 11.771, 0.0], [0.0, 0.0, 38.504]], "sites_fractional": [["Al", 0.9779, 0.9771, 0.3775], ["In", 0.2647, 0.2701, 0.3792], ["Al", 0.0219, 0.5111, 0.388], ["In", 0.2286, 0.7154, 0.3867], ["Al", 0.5252, 0.0135, 0.3823], ["In", 0.7364, 0.2407, 0.3796], ["Al", 0.4777, 0.4831, 0.3845], ["In", 0.772, 0.7629, 0.3871], ["As", 0.1089, 0.3751, 0.3443], ["As", 0.3861, 0.1207, 0.3448], ["As", 0.1147, 0.8595, 0.3447], ["As", 0.3862, 0.6275, 0.346], ["As", 0.6086, 0.3772, 0.344], ["As", 0.8872, 0.1296, 0.3429], ["As", 0.6156, 0.8632, 0.3464], ["As", 0.8903, 0.6232, 0.348], ["Al", 0.0014, 0.2514, 0.305], ["In", 0.2463, 0.995, 0.3069], ["Al", 0.9973, 0.7454, 0.3058], ["In", 0.25, 0.5007, 0.307], ["Al", 0.4992, 0.2481, 0.3058], ["In", 0.7468, 0.9968, 0.307], ["Al", 0.4988, 0.7482, 0.3064], ["In", 0.7513, 0.502, 0.3075], ["As", 0.1142, 0.125, 0.2675], ["As", 0.3858, 0.375, 0.2675], ["As", 0.1142, 0.625, 0.2675], ["As", 0.3858, 0.875, 0.2675], ["As", 0.6142, 0.125, 0.2675], ["As", 0.8858, 0.375, 0.2675], ["As", 0.6142, 0.625, 0.2675], ["As", 0.8858, 0.875, 0.2675], ["Al", 0.0, 0.0, 0.2293], ["In", 0.25, 0.25, 0.2293], ["Al", 0.0, 0.5, 0.2293], ["In", 0.25, 0.75, 0.2293], ["Al", 0.5, 0.0, 0.2293], ["In", 0.75, 0.25, 0.2293], ["Al", 0.5, 0.5, 0.2293], ["In", 0.75, 0.75, 0.2293], ["As", 0.1142, 0.375, 0.1911], ["As", 0.3858, 0.125, 0.1911], ["As", 0.1142, 0.875, 0.1911], ["As", 0.3858, 0.625, 0.1911], ["As", 0.6142, 0.375, 0.1911], ["As", 0.8858, 0.125, 0.1911], ["As", 0.6142, 0.875, 0.1911], ["As", 0.8858, 0.625, 0.1911], ["Al", 0.0, 0.25, 0.1529], ["In", 0.25, 0.0, 0.1529], ["Al", 0.0, 0.75, 0.1529], ["In", 0.25, 0.5, 0.1529], ["Al", 0.5, 0.25, 0.1529], ["In", 0.75, 0.0, 0.1529], ["Al", 0.5, 0.75, 0.1529], ["In", 0.75, 0.5, 0.1529], ["As", 0.1142, 0.125, 0.1146], ["As", 0.3858, 0.375, 0.1146], ["As", 0.1142, 0.625, 0.1146], ["As", 0.3858, 0.875, 0.1146], ["As", 0.6142, 0.125, 0.1146], ["As", 0.8858, 0.375, 0.1146], ["As", 0.6142, 0.625, 0.1146], ["As", 0.8858, 0.875, 0.1146], ["Al", 0.0011, 0.9996, 0.0758], ["In", 0.25, 0.2517, 0.0762], ["Al", 0.9962, 0.5009, 0.0766], ["In", 0.2494, 0.7528, 0.0746], ["Al", 0.498, 0.0002, 0.076], ["In", 0.751, 0.2511, 0.0753], ["Al", 0.4975, 0.5047, 0.0757], ["In", 0.7474, 0.7532, 0.0756], ["As", 0.1061, 0.3728, 0.0389], ["As", 0.3928, 0.1323, 0.0376], ["As", 0.1145, 0.8805, 0.0351], ["As", 0.3892, 0.6305, 0.0347], ["As", 0.6186, 0.3866, 0.0382], ["As", 0.8923, 0.1266, 0.0372], ["As", 0.6084, 0.8759, 0.0365], ["As", 0.8854, 0.6268, 0.0378], ["Al", 0.0164, 0.238, 0.9965], ["In", 0.2379, 0.0309, 0.0001], ["Al", 0.0119, 0.735, 0.9985], ["In", 0.2293, 0.5143, 0.004], ["Al", 0.5287, 0.2473, 0.0003], ["In", 0.7415, 0.0154, 0.002], ["Al", 0.5185, 0.7416, 0.9933], ["In", 0.7351, 0.5244, 0.9981], ["O", 0.7885, 0.8798, 0.8658], ["Ba", 0.705, 0.6981, 0.5179], ["O", 0.0573, 0.0245, 0.4118], ["Ba", 0.752, 0.6469, 0.7441], ["O", 0.4351, 0.3422, 0.8804], ["O", 0.3641, 0.2723, 0.497], ["O", 0.1343, 0.584, 0.4056], ["Ba", 0.7966, 0.7809, 0.6141], ["Ba", 0.1786, 0.1633, 0.5129], ["Ba", 0.4786, 0.8391, 0.8797], ["O", 0.0943, 0.0725, 0.7157], ["Ba", 0.0078, 0.5004, 0.9445], ["O", 0.6279, 0.6465, 0.7981], ["Ba", 0.2978, 0.1511, 0.7177], ["O", 0.4385, 0.1786, 0.664], ["Ba", 0.2907, 0.3164, 0.8258], ["Ba", 0.4952, 0.2852, 0.5428], ["Ba", 0.2404, 0.7854, 0.942], ["Ba", 0.5978, 0.6025, 0.6598], ["O", 0.2847, 0.729, 0.5768], ["O", 0.3972, 0.9738, 0.7413], ["Ba", 0.4891, 0.8045, 0.5808], ["O", 0.1195, 0.6232, 0.8411], ["O", 0.6333, 0.9061, 0.6283], ["Ba", 0.5003, 0.9176, 0.6817], ["Ba", 0.953, 0.9803, 0.5422], ["Ba", 0.0005, 0.8107, 0.8498], ["O", 0.4462, 0.4505, 0.6758], ["Ba", 0.0277, 0.286, 0.735], ["O", 0.1155, 0.1425, 0.9807], ["Ba", 0.7735, 0.4697, 0.5846], ["O", 0.5026, 0.7968, 0.5102], ["O", 0.7554, 0.4797, 0.5149], ["O", 0.2211, 0.2223, 0.429], ["Ba", 0.2252, 0.0142, 0.8549], ["O", 0.1201, 0.6432, 0.9856], ["Ba", 0.5015, 0.7437, 0.4363], ["O", 0.6246, 0.1135, 0.3935], ["O", 0.581, 0.8839, 0.8184], ["Hf", 0.7464, 0.0426, 0.8688], ["O", 0.483, 0.9661, 0.4232], ["Ba", 0.9886, 0.2347, 0.6], ["Ba", 0.7521, 0.4964, 0.4406], ["Ba", 0.4355, 0.7626, 0.77], ["Ba", 0.1529, 0.8146, 0.6154], ["Hf", 0.9733, 0.6164, 0.6725], ["Ba", 0.9937, 0.228, 0.4304], ["Ba", 0.2715, 0.7499, 0.5072], ["O", 0.6443, 0.6527, 0.5912], ["Ba", 0.1862, 0.8617, 0.712], ["O", 0.9867, 0.3535, 0.7929], ["O", 0.1192, 0.0717, 0.5805], ["O", 0.0353, 0.0222, 0.8239], ["O", 0.4686, 0.8056, 0.9558], ["O", 0.7519, 0.1038, 0.8214], ["Ba", 0.7193, 0.0011, 0.4453], ["O", 0.2439, 0.4562, 0.9534], ["O", 0.8352, 0.7874, 0.7951], ["O", 0.5932, 0.089, 0.8868], ["O", 0.7463, 0.9606, 0.9511], ["Hf", 0.6992, 0.7735, 0.8268], ["Ba", 0.9826, 0.2271, 0.8493], ["Ba", 0.2623, 0.0003, 0.4263], ["Ba", 0.2604, 0.2434, 0.933], ["O", 0.7891, 0.5, 0.9477], ["Ba", 0.9035, 0.0306, 0.6883], ["O", 0.7524, 0.2722, 0.4326], ["O", 0.8569, 0.7943, 0.553], ["O", 0.8702, 0.9035, 0.3986], ["O", 0.8613, 0.1206, 0.8951], ["O", 0.3566, 0.5427, 0.8145], ["O", 0.6047, 0.1482, 0.4925], ["O", 0.6126, 0.6382, 0.9797], ["O", 0.1847, 0.9573, 0.49], ["O", 0.9689, 0.7822, 0.6803], ["Ba", 0.4485, 0.4938, 0.9389], ["O", 0.6397, 0.1574, 0.9883], ["O", 0.5787, 0.7299, 0.7115], ["Ba", 0.4545, 0.0095, 0.5054], ["O", 0.6825, 0.3216, 0.8667], ["O", 0.4664, 0.288, 0.9619], ["O", 0.8227, 0.5661, 0.6545], ["O", 0.8327, 0.1503, 0.5645], ["O", 0.3768, 0.3894, 0.4001], ["Ba", 0.2455, 0.5197, 0.6941], ["Ba", 0.9863, 0.4916, 0.5101], ["Ba", 0.1152, 0.5374, 0.7781], ["O", 0.3625, 0.6468, 0.8915], ["Ba", 0.4726, 0.4496, 0.7563], ["O", 0.2973, 0.9006, 0.6554], ["O", 0.8936, 0.0355, 0.4811], ["O", 0.6427, 0.7, 0.8713], ["Ba", 0.5124, 0.2515, 0.4415], ["O", 0.8299, 0.1775, 0.7353], ["Hf", 0.2825, 0.649, 0.8468], ["Ba", 0.5656, 0.5132, 0.8497], ["O", 0.2536, 0.3555, 0.7454], ["O", 0.2955, 0.0053, 0.9498], ["Hf", 0.5379, 0.2356, 0.8582], ["Ba", 0.5334, 0.0653, 0.787], ["Hf", 0.4612, 0.3267, 0.6418], ["O", 0.9531, 0.3028, 0.9616], ["Ba", 0.0071, 0.8753, 0.4562], ["O", 0.5489, 0.5337, 0.4202], ["Ba", 0.894, 0.0025, 0.7802], ["Ba", 0.6733, 0.1099, 0.606], ["Ba", 0.7552, 0.3306, 0.6854], ["O", 0.01, 0.5225, 0.7132], ["O", 0.281, 0.7748, 0.4344], ["O", 0.3237, 0.8011, 0.832], ["Ba", 0.8036, 0.2347, 0.5039], ["O", 0.2581, 0.6696, 0.7379], ["O", 0.6792, 0.4389, 0.7383], ["O", 0.4138, 0.1287, 0.836], ["O", 0.9893, 0.438, 0.5733], ["O", 0.9491, 0.7801, 0.9607], ["Ba", 0.2397, 0.4272, 0.4586], ["O", 0.194, 0.5526, 0.5142], ["O", 0.1747, 0.2229, 0.8718], ["Ba", 0.7486, 0.7466, 0.934], ["O", 0.6175, 0.3377, 0.6244], ["O", 0.0357, 0.2989, 0.4913], ["O", 0.8509, 0.178, 0.6489], ["Ba", 0.2025, 0.5127, 0.5796], ["O", 0.4658, 0.0796, 0.567], ["O", 0.1182, 0.8819, 0.8976], ["O", 0.534, 0.3065, 0.8077], ["O", 0.9491, 0.4457, 0.4205], ["O", 0.7318, 0.7415, 0.44], ["Ba", 0.5137, 0.0264, 0.9504], ["Ba", 0.9798, 0.9923, 0.9393], ["Ba", 0.7593, 0.3147, 0.7891], ["O", 0.3531, 0.3319, 0.6033], ["Ba", 0.3094, 0.0877, 0.6104], ["Ba", 0.7508, 0.2792, 0.9348], ["O", 0.1089, 0.6051, 0.6432]]}, "definitions": "The barrier for holes is the channel's valence edge less the insulator's, and that for electrons is the insulator's conduction edge less the channel's. By our own rule, the glass's valence edge passes over one filled level for every 20 anions, which in oxides usually puts it 0.2 to 0.7 eV under the highest, and with nitrogen can put it further. Its conduction edge passes over up to as many empty levels that are spread over fewer than ten atoms.", "run_times": ["r²SCAN and HSE06 on the channel's crystal in our DFT code (8 atoms): 322 s on 16 vCPUs (Intel Xeon).", "melt, quench and vibrations of the glass with PET-MAD, 6 runs (90 atoms): 1,474 to 1,768 s each on 4 vCPUs (AMD EPYC).", "r²SCAN relaxation of the glass in our DFT code, 6 runs (90 atoms): 145 to 684 s each on 16 vCPUs (AMD EPYC).", "levels of the glass in our DFT code, once with HSE06 and twice with dielectric-dependent PBE0, 6 runs (90 atoms): 370 to 619 s each on 16 vCPUs (AMD EPYC, Intel Xeon).", "melt and quench of the insulator on the channel with PET-MAD, 10 runs (224 atoms): 438 to 1,034 s each on 16 vCPUs (AMD EPYC, Intel Xeon).", "r²SCAN relaxation of the stack in our DFT code, 10 runs (224 atoms): 404 to 676 s each on 16 vCPUs (AMD EPYC, Intel Xeon)."]}